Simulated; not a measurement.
{"formula": "CuVO3", "space_group": "R-3", "property": "self-trapping of a carrier as a small polaron", "of": {"carrier": "electron"}, "method": {"name": "r²SCAN supercell at one k-point, searched from several distortions in PBEsol, with the carrier's self-interaction avoided by taking its energy from an orbital of the distorted, neutral cell and its forces from a run with a twentieth of it", "program": "VASP 6.6.1, with our DFT code for the permittivities", "known_error": "In 34 cases in oxides and halides, of which only three were free holes, it agreed with measurement on whether a carrier traps itself."}, "notes": ["A starting distortion around a single atom was calculated for V, and for no other element.", "The remaining notes are on the crystal's structure and ground state.", "r²SCAN puts Cu's and Ag's filled d levels too high, so such a compound's gap is typically 0.8 to 1.5 eV too narrow, and can close."], "values": {"trapping_energy_eV": 0.0}, "structure": {"cell": {"a": 4.929, "c": 14.059}, "sites": [["Cu", "6c", 0, 0, 0.1415], ["V", "6c", 0, 0, 0.3552], ["O", "18f", 0.0078, 0.37, 0.9237]], "relaxed_in": "r²SCAN", "starting_structure": "a calculated one from the Materials Project"}, "ground_state": {"method": "r²SCAN", "program": "our DFT code", "energy_above_hull_meV_per_atom": 0, "magnetic_order": "none"}, "notes_on_the_results": {"notes": ["The supercell has 80 atoms, and its images lie 9.9 Å apart. In that cell, at one mean-value k-point, away from Γ, VASP relaxed two starting distortions with PBEsol, in which none bound the electron, and then the likeliest of them with r²SCAN. In r²SCAN, at that k-point, the undistorted cell's lowest empty orbital is 81% on V, 11% on O and 8% on Cu, counting only what lies within spheres about the atoms, which would miss much of it if it is s-like.", "No self-trapped electron was found. From the likeliest starting structure it spread too far to count as localised in both functionals, even when the forces that it exerts on the atoms were artificially increased. So the trapping energy is given as 0. A large polaron, wider than the cell, isn't ruled out."]}, "run_times": {"this_property": ["Our DFT code, r²SCAN single point (10 atoms, 98 k-points): 5 s on 4 vCPUs (AMD EPYC).", "Our DFT code, r²SCAN DFPT Γ-point phonons, permittivity and Born charges with their ground state (10 atoms, 432 k-points, further k-points of its own for the field's response): 3.4 min on 4 vCPUs (Intel Xeon Platinum 8259CL)."]}}